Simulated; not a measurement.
{"title": "H₂O breaking the Si–O back bond of (*O)₃Si(CF₃), on α-cristobalite SiO₂(101) with 4.9 single silanols per nm²", "sort": "cleavage of a back bond", "process": "chemical etching, by neutral molecules or atoms in a vacuum, with no ions, light or solvent", "equation": "(*O)₃Si(CF₃) + H₂O(g) → (*O)₂Si(CF₃)(OH) + *OH", "notation": "A star marks an atom that is bound to the rest of the solid, a dot a dangling bond, and (g) one molecule or atom in the gas.", "surface": "α-cristobalite SiO₂(101) with 4.9 single silanols per nm². On the reacting Si atom, CF₃ took the place of OH.", "molecules": ["H₂O, water"], "series": [{"series": "A molecule breaks one of a surface atom's bonds (the proton's relay: none; the surface: α-cristobalite SiO₂(101) with 4.9 single silanols per nm²; the site: 1; the bond: to *O (a back bond); the atom's end groups: (CF₃); the atom's bonds to the solid: 3)", "what_changes": "the etchant", "here": "H₂O"}, {"series": "A molecule breaks one of a surface atom's bonds (the etchant: H₂O; the proton's relay: none; the surface: α-cristobalite SiO₂(101) with 4.9 single silanols per nm²; the site: 1; the bond: to *O (a back bond); the atom's bonds to the solid: 3)", "what_changes": "the atom's end groups", "here": "(CF₃)"}, {"series": "A molecule breaks one of a surface atom's bonds (the etchant: H₂O; the proton's relay: none; the atom's end groups: (CF₃); the atom's bonds to the solid: 3; the kind of bond: one to the solid)", "what_changes": "the surface and its site", "here": "α-cristobalite SiO₂(101) with 4.9 single silanols per nm²; site 1; (*O)₃Si(CF₃); bond to *O (a back bond)"}], "method": {"slab": "The slab was cut from the bulk crystal, with two sheets of tetrahedra. Its lowest layers are held at the bulk's places, and their cut bonds are capped with H. Its top was annealed with the learned potential PET-MAD-S 1.6, and r²SCAN+rVV10 then chose among several forms. For this record DFT relaxed all but the 40 held atoms of the slab's 114 (Si₃₂CH₁₅O₆₃F₃), in a periodic cell of 12.86 by 12.86 Å at 99° (1.63 nm²) that is 25 Å high. The cell's sides and the held atoms' places were set beforehand, with our DFT code, another plane-wave PAW code.", "dft": "Plane-wave PAW DFT in VASP 6.6.1, with a cutoff of 500 eV, the Γ point alone, Gaussian smearing of 0.01 eV and a dipole correction. Each gas is one molecule in a box, at the same cutoff. The PAW datasets are VASP's C_GW_new, F_GW_new, H_GW, O_GW_new and Si, whose projectors are applied in real space on slabs. Structures were converged on r²SCAN+rVV10's own forces, to 0.03 eV/Å unless a doubt says otherwise, by our optimiser, in which a learned potential only chooses the next point. Each energy is then a single point from a fresh start, with its total moment held at a whole number. Where a closed shell on a slab had orbitals that polarise easily, or a narrow gap, a start with opposed moments was tried too, and a triplet if that won, if the gap was narrow or, in r²SCAN+rVV10, if one atom had filled and empty levels close together. A molecule with a small gap was tried at other total moments. Other methods began from r²SCAN+rVV10's moments, and on a slab kept an open shell's total. The lowest state is given, and that search can miss a lower one. The values in HSE06-D3(BJ), rev-vdW-DF2 and RPBE are such single points on r²SCAN+rVV10's structures, and not those methods' own minima or saddles. RPBE has no dispersion term, so can put a state that dispersion binds, as it does a large adsorbed molecule, far too high. Short launches in RPBE start each run, seed its spins, and print the charges of r²SCAN+rVV10's orbitals, which they then hold still. Their energies and forces, of which VASP can warn, aren't used. HSE06's exact exchange is on VASP's coarser grid (PRECFOCK = Fast), which by an estimate puts about 1% of such cases off by 0.02 to 0.05 eV, or over 10% of a small value.", "search": "Paths were searched with the potential PET-MAD (PET-MAD-S 1.6, learned from r²SCAN without spin), with D3(BJ) added. From 3 choices of reacting atoms it relaxed 178 poses with the bonds half made, tried to climb from 26 of them to saddles, and drove the bonds from 16 other starts, and found 38 paths, repeats included. 5 of the lowest paths were then tried in DFT. The record gives one that runs downhill from the gas if there is one, and otherwise the lowest, preferring those without side reactions. Each saddle has a negative curvature in DFT, and was followed down on both sides. A lower path, or another reaction altogether, may exist. Any barrier between the gas and the path's start wasn't searched for in DFT. Beside those counts, a second search from 40 new starts, with another learned potential, offered DFT two further paths. The path that is given came from it. The lowest product was also sought by a second search, from new starts. Adsorbed forms were then sought again, by 268 relaxations on PET-MAD, this time also keeping those in which a proton passes to a base. DFT relaxed 2 of the new forms, which gave the adsorbed complex. That further search for adsorbed forms also began on O atoms within 5.8 Å of the reacting atom, as it did in only a few like steps. It gave a distant form, in which the gas lies 5.5 Å from the nearest of the surface's reacting atoms.", "clusters": "A value “on a cluster” is the slab's in HSE06-D3(BJ), plus the named method's less HSE06-D3(BJ)'s on CH10O4Si2, which is cut from each structure around the reacting atoms, with H on its 8 cut bonds. A gas is its own cluster. Those runs are PySCF's, all-electron and scalar-relativistic (X2C), with density fitting and no counterpoise correction. The functionals are in x2c-TZVPPall with added diffuse functions, and the VV10 and rVV10 terms are evaluated on densities that were converged without them. CCSD(T) is on restricted Hartree–Fock orbitals in x2c-TZVPPall, with a frozen core, and without the empty natural orbitals that MP2 and HSE06 hardly fill. MP2 adds those orbitals and the step to x2c-QZVPPall with diffuse functions, without extrapolating. Whatever the cluster leaves out, such as most of a molecule's binding by dispersion, stays the hybrid's. In six steps of deposition, ωB97M-V's values on a cluster lay a mean 0.07 eV (6%) from its values on the whole slab in our DFT code, mostly binding more, and 0.19 eV (25%) for one adsorption.", "zero_point_terms": "They are harmonic, from the vibrations of 9 atoms at and around the reacting bonds, with all the others held. DFT's are from central differences of 0.03 Å, which soften the turning of an X–H, so that a free H₂'s or HF's reads up to about 200i cm⁻¹. "}, "known_errors": ["Where 17 saddles from the same search were set against experiments, mostly for small molecules on silicon and metals, r²SCAN+rVV10's energy from the gas was off by 0.38 eV on average (70% of their mean size), and too low in 16. Against seven measured activation energies of eliminations from silanes, halodisilanes and germanes in the gas, r²SCAN+rVV10 with zero-point terms was off by 0.18 eV on average (8%), and missed our mark on the changes between like reactions (0.28 eV off, or about 100% of their mean size). On those molecules ωB97M-V (7%) and CCSD(T) (5%) met our marks. The highest step of one atom's removal didn't predict the measured activation energies of eight whole etches of Si and SiO₂, and missed our mark. Three of those, all by halogens or their atoms, had a stage for which no path to a stable product was found, and the other five were off by 0.8 eV on average (about 80%). These checks, and any counts of repeated searches, are from calculations in our DFT code, another code. The quickest 26 of 28 steps that were searched afresh in both codes had the same sort of outcome, though in one a search found only a part of the path. Their r²SCAN+rVV10 barriers and other energies differed by a mean 0.018 eV (under 2%), and by at most 0.05 eV but for two reaction energies (0.13 and 0.28 eV), whose searches probably found different products. The other 2 weren't compared.", "In a random 44 steps with a whole barrier, a harder search from another seed moved that by a mean 0.04 eV (3%), and lowered no highest saddle by over 0.05 eV, but in two it found only a barrier 0.3 or 0.5 eV (5 or 48%) higher. Of eight with a partial or stray path, it lowered one by 1.05 eV (75% of those barriers' mean). Of 11 with no barrier, it gave a saddle in one. ", "Energies are electronic ones, extrapolated to no smearing, with no zero-point, thermal or entropy terms and no spin–orbit coupling. They hold for this slab and coverage, and the slab's size wasn't varied for this case.", "A lower adsorbed form may still lie nearby. "], "doubts": ["Some of these results are doubtful; see the notes after them."], "reacting_bonds": {"mechanism_searched": "The reacting Si atom gains OH, and the O atom from which it parts gains H.", "site_and_mechanism": "directly", "bonds_to_form": ["Si81–O115", "O57–H116"], "bonds_to_break": ["O115–H116", "Si81–O57"]}, "outcome": "One saddle was found on the path.", "values": [{"quantity": "barrier", "definition": "The energy of the saddle less that of the adsorbed complex. The path itself starts 0.76 eV above the latter, and no barrier between those two was calculated.", "eV": {"r²SCAN+rVV10": 1.6, "CCSD(T) on a cluster": null, "HSE06-D3(BJ)": 1.75, "rev-vdW-DF2": 1.54, "RPBE": 1.78, "ωB97M-V on a cluster": null}, "agreement": "The slab's 3 methods with dispersion span 0.21 eV, or 13% of r²SCAN+rVV10's value.", "zero_point_term_to_add_eV": {"r²SCAN+rVV10": -0.11}}, {"quantity": "saddle's energy from the gas", "definition": "The energy of the saddle less that of the reactants apart. It's negative where the saddle lies below the gas's level.", "eV": {"r²SCAN+rVV10": 0.82, "CCSD(T) on a cluster": 1.14, "HSE06-D3(BJ)": 0.98, "rev-vdW-DF2": 0.82, "RPBE": 1.36, "ωB97M-V on a cluster": 1.02}, "agreement": "The slab's 3 methods with dispersion agree on the sign, and span 0.16 eV, or 20% of r²SCAN+rVV10's value. RPBE, without dispersion, has the same sign as r²SCAN+rVV10.", "zero_point_term_to_add_eV": {"r²SCAN+rVV10": 0.0}}, {"quantity": "reverse barrier", "definition": "The energy of the saddle less that of the path's end.", "eV": {"r²SCAN+rVV10": 0.91, "CCSD(T) on a cluster": 1.04, "HSE06-D3(BJ)": 0.94, "rev-vdW-DF2": 0.85, "RPBE": 0.98, "ωB97M-V on a cluster": 0.99}, "agreement": "The slab's 3 methods with dispersion span 0.09 eV, or 10% of r²SCAN+rVV10's value.", "zero_point_term_to_add_eV": {"r²SCAN+rVV10": -0.1}}, {"quantity": "adsorption energy", "definition": "The energy of the adsorbed complex less that of the reactants apart. It's negative where the gas binds, before it reacts. Only places near the reacting sites were searched.", "eV": {"r²SCAN+rVV10": -0.78, "CCSD(T) on a cluster": null, "HSE06-D3(BJ)": -0.77, "rev-vdW-DF2": -0.72, "RPBE": -0.42, "ωB97M-V on a cluster": null}, "agreement": "The slab's 3 methods with dispersion agree on the sign, and span 0.06 eV, or 8% of r²SCAN+rVV10's value. RPBE, without dispersion, has the same sign as r²SCAN+rVV10.", "zero_point_term_to_add_eV": {"r²SCAN+rVV10": 0.11}}, {"quantity": "reaction energy", "definition": "The energy of the path's end less that of the reactants apart. It's negative where the step releases energy. The product is the minimum in which this path ends, and may not be the lowest.", "eV": {"r²SCAN+rVV10": -0.09, "CCSD(T) on a cluster": 0.1, "HSE06-D3(BJ)": 0.04, "rev-vdW-DF2": -0.02, "RPBE": 0.38, "ωB97M-V on a cluster": 0.03}, "agreement": "The slab's 3 methods with dispersion disagree on the sign, and span 0.13 eV. RPBE, without dispersion, has the opposite sign to r²SCAN+rVV10. CCSD(T) on a cluster has the opposite sign to r²SCAN+rVV10. ωB97M-V on a cluster has the opposite sign to r²SCAN+rVV10.", "zero_point_term_to_add_eV": {"r²SCAN+rVV10": 0.1}}, {"quantity": "reaction energy to the lowest product found", "definition": "The same equation's energy, to the lowest product of a separate search over sites and conformers, which a learned potential proposed and DFT relaxed. No path to that product was calculated. This case's series take this value. Its route or site: directly. In it O57 is bonded to H116 and Si53; Si81 is bonded to O85, O78, O115 and C111; O115 is bonded to H117 and Si81; H116 is bonded to O57.", "eV": {"r²SCAN+rVV10": -0.21, "HSE06-D3(BJ)": -0.08, "rev-vdW-DF2": -0.16, "RPBE": 0.26}, "agreement": "The slab's 3 methods with dispersion agree on the sign, and span 0.13 eV, or 62% of r²SCAN+rVV10's value. RPBE, without dispersion, has the opposite sign to r²SCAN+rVV10."}], "rate_constants": {"about": "log₁₀ of rates in s⁻¹ over one saddle at one site, by harmonic transition-state theory. Each takes its method's energies, and r²SCAN+rVV10's quantum vibrations of the atoms that the zero-point terms cover, with those under 50 cm⁻¹ raised to that. The spread is that of the methods with dispersion. It isn't the whole error, since tunnelling, other paths, anharmonic motion and the other atoms' entropy are left out. None is given where a barrier is too low for the theory, or from a molecule that the method binds by under 3kT. They haven't been checked against measurements, and aren't rates of growth or etching.", "tables": [{"of": "From the gas over the saddle. It's for a free site and an ideal gas at 1 Torr, and holds while adsorbed molecules mostly desorb again. None is given where they would mostly fill the site.", "rates": [{"celsius": 250, "log10_per_second": {"r²SCAN+rVV10": -5.8, "CCSD(T) on a cluster": -8.9, "HSE06-D3(BJ)": -7.4, "rev-vdW-DF2": -5.9, "RPBE": -11.0, "ωB97M-V on a cluster": -7.8}, "spread_in_decades": 3.1}, {"celsius": 600, "log10_per_second": {"r²SCAN+rVV10": -2.7, "CCSD(T) on a cluster": -4.5, "HSE06-D3(BJ)": -3.6, "rev-vdW-DF2": -2.7, "RPBE": -5.8, "ωB97M-V on a cluster": -3.8}, "spread_in_decades": 1.8}]}, {"of": "From the adsorbed complex over the saddle. The molecule can desorb instead, so this doesn't rank gases by how readily they react.", "rates": [{"celsius": 25, "log10_per_second": {"r²SCAN+rVV10": -12.8, "HSE06-D3(BJ)": -15.3, "rev-vdW-DF2": -11.8, "RPBE": -15.8}, "spread_in_decades": 3.5}, {"celsius": 250, "log10_per_second": {"r²SCAN+rVV10": -2.0, "HSE06-D3(BJ)": -3.4, "rev-vdW-DF2": -1.4, "RPBE": -3.7}, "spread_in_decades": 2.0}, {"celsius": 600, "log10_per_second": {"r²SCAN+rVV10": 3.8, "HSE06-D3(BJ)": 2.9, "rev-vdW-DF2": 4.1, "RPBE": 2.7}, "spread_in_decades": 1.2}]}, {"of": "Backwards from the path's end over the saddle.", "rates": [{"celsius": 25, "log10_per_second": {"r²SCAN+rVV10": -1.2, "CCSD(T) on a cluster": -3.4, "HSE06-D3(BJ)": -1.8, "rev-vdW-DF2": -0.1, "RPBE": -2.4, "ωB97M-V on a cluster": -2.6}, "spread_in_decades": 3.3}, {"celsius": 250, "log10_per_second": {"r²SCAN+rVV10": 4.7, "CCSD(T) on a cluster": 3.5, "HSE06-D3(BJ)": 4.4, "rev-vdW-DF2": 5.3, "RPBE": 4.0, "ωB97M-V on a cluster": 3.9}, "spread_in_decades": 1.8}, {"celsius": 600, "log10_per_second": {"r²SCAN+rVV10": 7.9, "CCSD(T) on a cluster": 7.1, "HSE06-D3(BJ)": 7.7, "rev-vdW-DF2": 8.2, "RPBE": 7.4, "ωB97M-V on a cluster": 7.4}, "spread_in_decades": 1.1}]}]}, "notes": ["CCSD(T) on a cluster gave no energy for the adsorbed complex. That calculation wasn't run.", "ωB97M-V on a cluster gave no energy for the adsorbed complex. That calculation wasn't run."], "states": {"about": "All of these are r²SCAN+rVV10's, unless a key names another method. An atom's number is its place in the cell, and a bonded neighbour is any atom within about 1.3 times the sum of the covalent radii, which at a saddle can be a mere contact. Energies count from the surface before the step, with any arriving gas far away. An imaginary wavenumber is from DFT's curvature along a direction that the optimiser's model gave, so its size is roughly a lower limit. Stiff vibrations are the harmonic ones above 1300 cm⁻¹, of the atoms around the reacting bonds alone. A slab's gap and edges are those of the whole thin slab at its k-points, surface states and underside included, so they aren't the material's own. Where a molecule has no bound empty level, its LUMO is a state of its box. The dipole is the whole cell's, and is positive where its positive end is on top. Bader's charges are from VASP's smooth valence density, in basins that critic2 found, and in tests lay up to 0.23 e from those of our DFT code (about 6% of Si's, and 10% of H's). ", "in_order": [{"state": "the surface before the step", "is": "a minimum", "lengths_Å": {"Si81–O57": 1.61}, "bonded_neighbours_Å": {"O57": "Si81 1.61, Si53 1.62", "Si81": "O85 1.61, O57 1.61, O78 1.61, C111 1.92"}, "bader_charges_e": {"O57": -1.63, "Si81": 3.15}, "gap_eV": {"r²SCAN+rVV10": 6.75, "HSE06-D3(BJ)": 7.87}, "band_edges_from_the_vacuum_eV": {"r²SCAN+rVV10": {"highest_filled": -8.4, "lowest_empty": -1.65}, "HSE06-D3(BJ)": {"highest_filled": -9.34, "lowest_empty": -1.47}}, "dipole_e_Å": -0.25, "angles_deg": {"Si81–O57–Si53": 142}}, {"state": "the arriving gas", "is": "a molecule of H₂O", "lengths_Å": {"O115–H116": 0.96}, "stiff_vibrations_per_cm": [1629, 3778, 3882], "bonded_neighbours_Å": {"O115": "H116 0.96, H117 0.96", "H116": "O115 0.96"}, "bader_charges_e": {"O115": -1.25, "H116": 0.62}, "homo_lumo_gap_eV": {"r²SCAN+rVV10": 7.19, "HSE06-D3(BJ)": 7.95}}, {"state": "the adsorbed complex", "is": "a minimum off the path, the lowest that was found with the gas whole, which may lie at another site", "energy_eV": -0.78, "lengths_Å": {"O115–H116": 0.98, "H116–O98": 1.78, "O115–H108": 1.79}, "stiff_vibrations_per_cm": [1650, 3416, 3831], "bonded_neighbours_Å": {"O98": "H102 0.97, Si74 1.64", "H108": "O105 0.97", "O115": "H117 0.96, H116 0.98", "H116": "O115 0.98"}, "bader_charges_e": {"O98": -1.49, "H108": 0.7, "O115": -1.32, "H116": 0.69, "sum over the atoms from the gas": 0.03}, "gap_eV": {"r²SCAN+rVV10": 6.61, "HSE06-D3(BJ)": 7.66}, "dipole_e_Å": 0.04}, {"state": "the path's start", "is": "a minimum", "energy_eV": -0.02, "lengths_Å": {"Si81–O115": 1.96, "O57–H116": 2.51, "O115–H116": 0.99, "Si81–O57": 1.68}}, {"state": "the saddle", "is": "a saddle", "energy_eV": 0.82, "lengths_Å": {"Si81–O115": 1.76, "O57–H116": 1.25, "O115–H116": 1.19, "Si81–O57": 1.98}, "angles_deg": {"H116–O115–Si81": 83, "O57–Si81–O115": 73, "O115–H116–O57": 132, "Si81–O57–H116": 72}, "imaginary_wavenumber_per_cm": 926, "stiff_vibrations_per_cm": [1319, 1899, 3529], "bonded_neighbours_Å": {"O57": "H116 1.25, Si53 1.64, Si81 1.98", "Si81": "O78 1.62, O85 1.62, O115 1.76, O57 1.98, C111 1.95", "O115": "H117 0.98, H116 1.19, Si81 1.76", "H116": "O115 1.19, O57 1.25"}, "bader_charges_e": {"O57": -1.54, "Si81": 3.18, "O115": -1.42, "H116": 0.65, "sum over the atoms from the gas": -0.07}, "gap_eV": {"r²SCAN+rVV10": 6.27, "HSE06-D3(BJ)": 7.3}, "dipole_e_Å": -0.16}, {"state": "the path's end", "is": "a minimum", "energy_eV": -0.09, "lengths_Å": {"Si81–O115": 1.63, "O57–H116": 0.98, "O115–H116": 1.8, "Si81–O57": 3.0}, "stiff_vibrations_per_cm": [3540, 3674], "bonded_neighbours_Å": {"O57": "H116 0.98, Si53 1.62", "Si81": "O85 1.60, O78 1.61, O115 1.63, C111 1.92", "O115": "H117 0.97, Si81 1.63", "H116": "O57 0.98"}, "bader_charges_e": {"O57": -1.51, "Si81": 3.15, "O115": -1.47, "H116": 0.69, "sum over the atoms from the gas": -0.08}, "gap_eV": {"r²SCAN+rVV10": 6.51, "HSE06-D3(BJ)": 7.59}, "dipole_e_Å": -0.07}]}, "structures": {"about": "Positions in Å of the reacting groups and the atoms that hold them, with the vacuum along +z. The minima and saddles are r²SCAN+rVV10's. The slab is periodic in its plane, so two bonded atoms may be printed a cell apart.", "the path's start": "Si53 6.27 9.94 11.30; O57 5.29 11.10 11.83; O78 3.67 13.02 12.41; Si81 4.99 12.26 13.00; O85 6.39 13.11 12.80; C111 4.79 13.10 14.77; O115 4.22 10.77 14.02; H116 4.41 9.82 13.80; H117 3.26 10.88 14.22", "the saddle": "Si53 6.29 9.91 11.31; O57 5.20 10.98 11.87; O78 3.73 13.16 12.36; Si81 4.98 12.49 13.14; O85 6.46 13.05 12.80; C111 4.78 13.52 14.78; O115 4.42 11.03 13.95; H116 4.62 10.55 12.89; H117 3.49 11.05 14.26", "the path's end": "Si53 6.26 9.83 11.25; O57 5.06 10.87 11.53; O78 3.60 13.46 12.44; Si81 4.79 13.15 13.47; O85 6.25 13.40 12.89; C111 4.59 14.29 15.01; O115 4.62 11.64 14.07; H116 4.77 10.84 12.46; H117 3.73 11.38 14.35"}, "notes_on_the_results": {"doubts": ["The path's start lies 0.76 eV above the adsorbed complex. No path up to it was converged, so a higher saddle may lie there."]}, "run_times": ["relaxations with the learned potential PET-MAD and D3(BJ) (114 atoms): 111 s on 8 vCPUs (Intel Xeon).", "search for the lowest product with the learned potential PET-MAD and D3(BJ) (117 atoms): 853 s on 16 vCPUs (AMD EPYC).", "search for the step's paths with the learned potential PET-MAD and D3(BJ) (117 atoms): 3,421 s on 16 vCPUs (AMD EPYC).", "starts for a second search with the learned potential PET-MAD and D3(BJ) (117 atoms): 393 s on 8 vCPUs (AMD EPYC).", "searches for saddles and their ends with a learned potential, and not DFT (117 atoms): 68 s on one shared H100.", "single points on a second search's paths with the learned potential PET-MAD and D3(BJ) (117 atoms): 358 s on 4 vCPUs (AMD EPYC).", "first guesses at the step's saddles with the learned potential PET-MAD and D3(BJ) (117 atoms): 466 s on 16 vCPUs (AMD EPYC).", "relaxations with a learned potential, and not DFT (117 atoms): 73 s on one shared H100.", "checks of the proposed structures with the learned potential PET-MAD and D3(BJ) (117 atoms): 25 s on 8 vCPUs (Intel Xeon).", "search for adsorbed complexes with the learned potential PET-MAD and D3(BJ), 2 runs (117 atoms): 555 to 668 s each on 16 vCPUs (AMD EPYC, Intel Xeon).", "single points of a molecule or a capped cluster in HSE06-D3(BJ), ωB97M-V, r²SCAN+rVV10, in a triple-zeta basis, in PySCF, 4 runs (3 to 17 atoms): 12 to 108 s each on 8 vCPUs (AMD EPYC).", "CCSD(T) of a molecule or a capped cluster in a triple-zeta basis, with MP2 in a quadruple-zeta one, in PySCF, 2 runs (3 to 14 atoms): 6 to 137 s each on 8 vCPUs (AMD EPYC).", "CCSD(T) of a molecule or a capped cluster in a triple-zeta basis, with MP2 in a quadruple-zeta one, in PySCF, 2 runs (17 atoms): 198 to 201 s each on 16 vCPUs (Intel Xeon)."]}